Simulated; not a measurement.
{"material": "amorphous Al₅₆Hf₄₄ oxynitride with 13% N", "nominal_atomic_percent": {"Al": 21.41, "Hf": 16.83, "N": 8.03, "O": 53.73}, "how_its_cells_were_made": "The learned potential PET-MAD-S 1.6 cooled 6 melts of about 101 atoms (starting temperature 3900 to 4400 K) at 87 to 97 K/ps, with its pressure corrected to DFT's, to 45% of their starting temperature, and then to 300 K in a few ps. VASP, in r²SCAN+rVV10 without spin, then relaxed each glass's atoms and volume at 0 K. Springs kept the hot anions from pairing. So fast a quench leaves more disorder than a real glass has, and the composition may really crystallise or unmix.", "cell": "Number 4 of 6. One cell's values scatter about the glass's.", "atoms_in_the_cell": {"Al": 22, "Hf": 17, "N": 8, "O": 55}, "structure": {"method": "A learned potential's quench, last relaxed in r²SCAN+rVV10 by our DFT code.", "cubic_cell_side_angstrom": 10.487, "positions_angstrom": {"Al": [[2.02, 4.87, 5.7], [5.03, 3.7, 5.39], [1.08, 0.6, 0.44], [6.37, 10.24, 9.58], [9.89, 0.86, 6.2], [5.68, 8.36, 4.82], [7.24, 7.22, 7.25], [3.11, 7.93, 4.35], [2.95, 6.16, 0.4], [1.38, 3.96, 0.9], [1.43, 6.04, 3.38], [6.87, 4.46, 7.79], [2.44, 3.0, 3.58], [10.22, 3.17, 3.81], [3.8, 1.9, 1.48], [0.07, 5.93, 9.52], [3.8, 1.51, 9.32], [1.82, 1.86, 7.36], [8.28, 0.95, 1.18], [2.37, 4.35, 8.34], [7.22, 8.91, 1.98], [3.93, 6.95, 7.53]], "Hf": [[2.97, 9.12, 9.72], [5.84, 6.92, 9.83], [0.5, 8.25, 1.69], [3.34, 9.83, 6.46], [8.77, 6.33, 4.89], [9.43, 9.28, 8.99], [9.52, 2.46, 9.42], [0.61, 7.77, 6.63], [6.68, 1.39, 7.08], [7.22, 3.14, 3.43], [5.79, 6.08, 2.61], [9.02, 5.47, 1.95], [9.77, 4.11, 6.88], [8.5, 9.5, 4.52], [1.7, 0.09, 3.91], [6.14, 3.47, 0.35], [5.15, 0.58, 4.01]], "N": [[7.31, 7.93, 5.6], [3.09, 0.53, 0.32], [1.76, 5.1, 9.87], [6.52, 9.61, 3.56], [3.75, 9.69, 4.27], [8.75, 4.37, 3.97], [9.74, 4.39, 8.95], [0.12, 5.81, 6.11]], "O": [[5.14, 8.98, 9.52], [3.43, 1.45, 3.25], [1.83, 8.88, 5.45], [7.12, 4.5, 1.79], [5.2, 0.28, 6.15], [1.34, 3.66, 6.95], [5.71, 6.49, 7.73], [6.14, 2.27, 4.95], [2.7, 3.25, 1.84], [2.52, 6.31, 4.76], [4.75, 5.63, 0.89], [3.87, 6.86, 9.4], [7.04, 10.22, 0.75], [2.09, 0.97, 5.87], [2.3, 7.85, 0.61], [10.36, 7.42, 8.53], [5.63, 2.2, 2.13], [6.63, 4.9, 9.49], [1.78, 7.97, 3.12], [10.27, 3.95, 1.79], [0.04, 1.61, 7.81], [0.99, 1.96, 3.47], [7.67, 7.87, 8.86], [6.52, 7.54, 1.14], [7.95, 2.94, 7.7], [9.85, 2.55, 5.51], [7.96, 5.52, 6.81], [7.76, 0.07, 8.51], [4.37, 2.8, 10.46], [2.01, 5.61, 1.82], [8.43, 1.68, 2.76], [2.87, 0.32, 8.21], [8.1, 0.5, 5.93], [5.52, 1.14, 8.84], [9.78, 8.06, 5.12], [2.59, 8.27, 7.78], [4.74, 7.34, 3.64], [3.34, 3.6, 5.04], [0.85, 9.51, 9.93], [9.58, 0.5, 0.07], [5.76, 4.66, 4.09], [10.22, 6.55, 3.13], [7.66, 6.68, 3.15], [7.78, 2.35, 0.1], [4.39, 7.99, 6.09], [0.82, 2.36, 10.48], [8.96, 9.06, 2.37], [3.02, 2.74, 8.34], [10.11, 9.63, 7.22], [10.27, 0.02, 4.67], [3.04, 5.48, 7.16], [5.58, 3.57, 7.03], [0.98, 10.21, 2.0], [1.19, 4.33, 4.08], [9.9, 6.71, 0.54]]}}, "density": {"method": "The volume that VASP's r²SCAN+rVV10 gave after the learned potential's quench.", "known_error": "It was 4% from the measured density (root mean square) in 45 oxide glasses and dense films.", "g_per_cm3": 6.65}, "thermal_conductivity": {"method": "Calculated by the harmonic theory of Allen and Feldman, in r²SCAN+rVV10 without spin, by our plane-wave PAW DFT code. That relaxed the cell's atoms again at its volume, to 0.003 eV/Å, and found its force constants by perturbation theory, at 500 eV and Γ. They were interpolated to 4×4×4 wavevectors, with the long-ranged forces of the Born charges. A mode's diffusivity sums its couplings to the others by the heat flux, and we gave that sum's delta function a Gaussian's standard deviation of 1.3 meV, which is four spacings of the lower half of the modes. The modes have Bose–Einstein statistics, and the structure is frozen at every temperature. Anharmonicity, the long free paths of sound waves, any electrons' heat and a film's interfaces are left out.", "known_error": "It usually reads low, and it failed its check on films. For about 55 bulk oxide glasses at room temperature, it gave a median 0.8 of the measured value, and 0.65 to 1.1 for eight in ten. About a quarter of those were measured as diffusivities, which we multiplied by our own heat capacities. For 19 oxide and nitride films the median was 0.8 too, but that range was 0.5 to 1.6, and it predicted the changes between one laboratory's films no better than assuming none. In–Zn and In–Ga–Zn oxides read 0.45 to 0.75, and no oxide of Hf or Zr could be checked. Other temperatures are nearly unchecked, and the cold values can be much lower still, as Si₃N₄'s was at 100 K.", "at_300_k_w_per_m_k": 0.973, "along_x_y_and_z_at_300_k_w_per_m_k": [0.948, 0.971, 1.0], "by_temperature_w_per_m_k": {"100 K": 0.396, "150 K": 0.598, "200 K": 0.76, "250 K": 0.882, "300 K": 0.973, "400 K": 1.09, "500 K": 1.16, "600 K": 1.2}}, "dielectric_response": {"method": "Perturbation theory in r²SCAN+rVV10 by our DFT code, on a shifted 2×2×2 mesh, with the ions' part from the harmonic modes at Γ. One soft mode can dominate that part in a cell.", "known_error": "These weren't themselves checked against measurements. In 356 oxide cells both constants were a median 2% above those of a method in VASP, whose static constant erred by about 25% against measured oxides. That one was 1.6 to 1.8 times too high for five of nine films with much La or Zr, and only 0.4 to 0.6 of the four highest measured constants, those of Nb₂O₅, SrTa₂O₆, LaLuO₃ and a bismuth borate.", "electronic_dielectric_constant": 3.95, "static_dielectric_constant": 17.6, "mean_born_charges_e": {"Al": 2.93, "Hf": 4.7, "N": -2.69, "O": -2.23}}, "run_times": ["r²SCAN+rVV10 relaxation, perturbation theory with a field and Allen–Feldman sums in our DFT code (102 atoms): 585 s on 16 vCPUs (AMD EPYC)."]}